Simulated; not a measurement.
{"formula": "CuGaBrCl3", "space_group": "P1", "property": "orbital make-up of the electronic states", "method": {"name": "r²SCAN+rVV10, with Löwdin's projections of the states", "program": "our DFT code", "known_error": "In our tests on 61 crystals, our DFT code and VASP agreed within 0.05 eV on a centre and 1 point on a share nine times in ten, but another choice of orbitals often changes a share by 10 to 60% of itself, and typically moves a centre by 0.1 eV, or by 0.3 for an early metal's d and 0.7 for a metal's p."}, "notes": ["Our DFT code projects the states on free atoms' orbitals, made orthogonal by Löwdin's method, and our own script averages over energy, so counts and shares are approximate.", "A shell's centre is the mean energy of the middle 80% of its filled states, over all its element's atoms, and its marks are the means around their 10% and 90% points. Its count includes its share of the bonds, so a formally empty shell has one too.", "The shares of the highest filled and the lowest empty state are means over any states that are degenerate with them. Those within 0.3 eV can differ, since a flatter band nearby can outweigh that state.", "The rest of the states lies in shells that aren't named, such as most elements' outer s, or in no orbital, as between the atoms. Most metals' empty p shells aren't projected on, so their neighbours' counts and shares take in part of that weight.", "These states are calculated without spin–orbit coupling, which would split Br 4p.", "The remaining notes are on the crystal's structure and ground state.", "r²SCAN binds monovalent Cu in halides too weakly against divalent Cu and the metal, by 0.3 to 0.5 eV for each Cu atom in our tests against measurement. So it makes the real CuCl, CuBr and CuI unstable, and halides with less Cu too stable.", "r²SCAN+rVV10 puts Cu's and Ag's filled d levels too high, so such a compound's gap is typically 1 to 2 eV too narrow, and can close."], "values": {"filled_shells": {"Cu 3d": {"electrons_per_atom": 9.8, "centre_eV": -0.42, "lower_mark_eV": -2.5, "upper_mark_eV": -0.1}, "Ga 4s": {"electrons_per_atom": 0.9, "centre_eV": -9.41, "lower_mark_eV": -16.8, "upper_mark_eV": -6.3}, "Ga 4p": {"electrons_per_atom": 1.5, "centre_eV": null, "lower_mark_eV": null, "upper_mark_eV": -3.5}, "Br 4p": {"electrons_per_atom": 5.3, "centre_eV": -3.31, "lower_mark_eV": -5.4, "upper_mark_eV": -1.7}, "Cl 3p": {"electrons_per_atom": 5.4, "centre_eV": -3.96, "lower_mark_eV": -5.9, "upper_mark_eV": -2.3}}, "shares_within_0.3_eV_of_the_valence_band_top_percent": {"Cu 3d": 81, "Cl 3p": 11, "Br 4p": 5, "Ga 4p": 1, "the rest": 2}, "shares_within_0.3_eV_of_the_conduction_band_bottom_percent": {"Ga 4s": 39, "Cl 3p": 19, "Br 4p": 9, "Cu 3d": 1, "Ga 4p": 1, "the rest": 31}, "shares_of_the_highest_filled_state_percent": {"Cu 3d": 79, "Cl 3p": 13, "Br 4p": 6, "the rest": 2}, "shares_of_the_lowest_empty_state_percent": {"Ga 4s": 38, "Cl 3p": 17, "Br 4p": 8, "Cu 3d": 1, "the rest": 36}}, "structure": {"cell": {"a": 5.367, "b": 5.351, "c": 6.341, "alpha": 65.41, "beta": 66.13, "gamma": 90.4}, "sites": [["Cu", "1a", 0, 0, 0], ["Ga", "1a", 0.7646, 0.2513, 0.4912], ["Br", "1a", 0.3955, 0.8615, 0.7453], ["Cl", "1a", 0.1255, 0.1408, 0.2469], ["Cl", "1a", 0.6435, 0.6071, 0.2458], ["Cl", "1a", 0.8793, 0.3727, 0.7369]], "relaxed_in": "r²SCAN+rVV10", "starting_structure": "a calculated one from the Open Quantum Materials Database"}, "ground_state": {"method": "r²SCAN+rVV10", "program": "our DFT code", "energy_above_hull_meV_per_atom": 2, "magnetic_order": "none"}, "notes_on_the_results": {"notes": ["Part of Ga 4p lies far down, among the s bands, which pull its lower mark down to −16.8 eV, and can pull its centre too, which comes out at −8.67 eV, so neither is given as a value.", "Energies are from the valence-band top, and states are counted down to −12 eV, or −17 for Ga 4s, Ga 4p, Br 4p and Cl 3p. A shell may have gaps between its marks, so its centre is a mean and needn't be a level. Weight in a distant band can pull a mark far out, and the centre too."]}, "run_times": {"this_property": ["Our DFT code, r²SCAN+rVV10 single point with density of states (6 atoms, 180 k-points, 1,584-point k-mesh for the density of states): 67 s on 16 vCPUs (Intel Xeon)."]}}